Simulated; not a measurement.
{"subject": "A step of wet etching: the Zr–O bond of Zr(OH)F₂–OZr(OH)₃, attacked in water by HF₂⁻, with 3 further water molecules", "context": "The cluster is a free molecule that stands for one site of ZrO₂, with no lattice to hold it. A metal starts with at most four neighbours here, fewer than it has in many solids, and so may react far more easily than its film. Its levels include its uptake of water, which is taken to be fast, so they aren't like for like with a nonmetal's. It can take up only the case's own few waters, which it shares with any second metal, so it may still have too few. The etchant is met in buffered and dilute HF. Clusters and etchants are crossed systematically, so this needn't be a workable etch, and one step's rate isn't a film's etch rate.", "cluster_smiles": "[OH][Zr]([OH])([OH])[O:2][Zr:1]([OH])([F])[F]", "etchant_smiles": "[F-:3].F", "numbered_atoms": "1 is the centre, 2 leaves it, and 3 or an atom like it attacks. Protons on N, O, S and halogens are free to move, so the names are of the starting forms.", "total_charge": -1, "method": {"search": "A learned potential (OrbMol-v2), with a correction for the solvent that we fitted to DFT, searched at random for the complexes, intermediates and saddles, with protons passing directly or by way of the other molecules. It kept only paths on which the named etchant breaks the named bond, though a water may bind the centre too, and which leave the cluster's other bonds whole. So an attack by another of the molecules, on another bond or on a capping group may be faster. It also left out structures with a further bridge to a metal, which can be much lower. Most of that search ran on a quicker network that we taught to copy the potential, which then refined the lowest. A second search tried more of the waters on each metal, and other ways of sharing them and their protons, at the minima and saddles of the likelier paths, and a third did so again at those that then seemed to decide the barrier. DFT converged those that seemed clearly lower, and ωB97M-V chose among them. B3LYP-D4 binds each of a metal's ligands about 10 kJ/mol more weakly than ωB97M-V. That, and its liking for H₃O⁺, were then allowed for in choosing those forms, the paths and the side wells. All structures are closed shells, so no path by way of radicals, or of the solid's own electrons and holes, was searched.", "structures_and_vibrations": "B3LYP-D4 in PySCF, in a C-PCM continuum of water with SMD's radii (but at least 2 Å for metals), then converged the lowest candidates, followed each saddle downhill to both its ends by relaxations in short steps, and gave the vibrations, by differences of its forces. Its basis is def2-SVP on H to F, and def2-TZVP on heavier atoms without the main groups' f functions, with diffuse functions on N, chalcogens and halogens. Every structure, vibration and energy here is from DFT or beyond. ", "energies": "Final energies are single points by PySCF, in the def2-TZVPD basis with density fitting, in SMD's continuum of water at 25 °C, with SMD18's radii for Br and I and at least 2 Å for each metal. Elements past Kr have def2's scalar-relativistic core potentials, and there is no other relativity, no spin–orbit coupling and no counterpoise correction. The second continuum is C-PCM, with 1.2 times the van der Waals radii (1.32 Å for H, and at least 2.4 Å for metals) and no surface tensions. The values in a vacuum are on the same structures. There most ions with two or more negative charges don't bind their last electrons, which only the basis holds in. CCSD(T) is a composite estimate of its basis limit in a vacuum, with ωB97M-V's solvation energy added: Hartree–Fock in quadruple zeta, MP2's correlation extrapolated from triple and quadruple zeta (both by PySCF), and Psi4's DLPNO-CCSD(T) less its local MP2 in triple zeta, with its normal cut-offs, but for a tight one on pairs and looser ones on triples. The bases are jun-cc-pV(n+d)Z for H, B to F and Al to Cl, cc-pwCVnZ for the d block, and aug-cc-pwCVnZ less its highest diffuse shell for the heavier p block, with core potentials from Cu on. The d block's outer cores and the heavier p block's d shells are correlated, and other cores are frozen. On 14 small reactions of ours, the local approximation was 0.014 eV (0.6% of their mean size) from canonical CCSD(T) on average, and at most 0.04 eV (3%), and bound every complex a little too weakly.", "charges_and_bond_orders": "Charges, Wiberg's bond orders (both in intrinsic atomic orbitals) and frontier levels are ωB97M-V's in SMD. Atoms are numbered by their lines in that point's own structure, and angles are in degrees.", "free_energies": "A free energy adds to each method's energy the zero-point and thermal terms of a rigid rotor and harmonic oscillator, with Grimme's free-rotor entropy for soft modes, at 1 mol/L. Each state is the lowest arrangement that was found for it, with no symmetry number or entropy of conformers, so values are for one bond. Changes of conformer and of hydrogen bonds, the moves of protons away from an intermediate's centre or within the reactants' and products' complexes, and a metal's uptake of water are all taken to be fast.", "barriers_and_rates": "The barrier is the largest rise in free energy along the path, from the separate reactants, their complex, or any intermediate that is reached before that rise's top. B3LYP-D4, with estimated thermal terms, judges which minima off the path are so reached. But where such a minimum seemed deep enough to raise the barrier, and its way in lay within about 30 kJ/mol of that top, ωB97M-V at 25 °C settles it for all methods. Every method's barrier is along the path that is lowest by ωB97M-V, which needn't be its own lowest. Rates are Eyring's, with no tunnelling or recrossing. The continuum is that of pure water at 25 °C at every temperature, which is a rough stand-in for a hot or concentrated bath, and its own entropy is counted in the energy. Bringing molecules together costs a gas's entropy here, so a barrier from the separate reactants probably grows too fast with temperature, by roughly 15 kJ/mol in 100 K, and these rates give no reliable activation energy."}, "known_errors": "These calculations missed their check against measurements, in every method. On 31 measured rates of molecules in water, ωB97M-V's barriers are 13 kJ/mol (17%) off on average, which is over a hundredfold in rate. It orders 49 of 53 clearly different pairs of molecules' rates rightly, but its differences are about as far off as the measured ones are large. Against 19 etch rates of Si, Ge and their compounds, each taken as one site's barrier, it's 27 kJ/mol (30%) off, and orders only 16 of 21 clear pairs rightly, so it doesn't predict selectivities. Its 22 activation energies are 30 kJ/mol (51%) too low on average. No molecule tested an oxidation, fluoride's attack on Si, or any bond of Si or Ge but Si–O, and nothing tested HfO₂, ZrO₂, a low-k film or any III–V compound but AlN. For metals, ωB97M-V's barriers are 15 kJ/mol (29%) too low on average for eight exchanges on dissolved Al and Ga. Against nine etch rates of metals' oxides they are 44 (54%) too low, and order only 8 of 14 clear pairs rightly. In our own tests, three new searches in place of the one, with an earlier and less thorough way of following them up, moved 102 barriers by 4 kJ/mol (6%) on average, 13 of them by over 10, and by at most 26. Converging and vibrating the structures again in a triple-zeta basis on every atom moved 21 smaller cases' barriers by 1.2 kJ/mol (1.4%) on average, and by at most 4. The forces leave out the grid's response. Adding it, on a finer grid, moved 34 structures' free energies by 0.3 kJ/mol on average (0.4% of a typical barrier), and by at most 3.", "separate_reactants": {"about": "The zero of every level is the cluster alone at 1 mol/L, and the etchant together with its waters at 1 mol/L, each in the continuum. Its metal has taken up no more water there, so the other levels include any that it then binds. The etchant's waters are arranged as in a further search, for forms with fewer hydrogen bonds, whose softer vibrations lower the free energy. ", "cluster": {"centre": "Zr6", "centre's_charge": 1.95, "centre's_neighbours": [{"atoms": "Zr6–O5", "group": "O(Zr), which leaves", "length_ang": 1.943, "bond_order": 0.98, "charge": -0.83, "hydrogen_bonds_accepted": 0}, {"atoms": "Zr6–O7", "group": "OH", "length_ang": 1.963, "bond_order": 0.93, "charge": -0.86, "hydrogen_bonds_accepted": 0, "angle_from_the_leaving_atom": 101}, {"atoms": "Zr6–F8", "group": "F", "length_ang": 1.972, "bond_order": 0.7, "charge": -0.57, "hydrogen_bonds_accepted": 0, "angle_from_the_leaving_atom": 111}, {"atoms": "Zr6–F9", "group": "F", "length_ang": 1.972, "bond_order": 0.7, "charge": -0.57, "hydrogen_bonds_accepted": 0, "angle_from_the_leaving_atom": 111}], "highest_filled_eV": -11.079, "lowest_empty_eV": 0.494}, "etchant_with_its_waters": {"molecules": "HF₂⁻ + 3 H₂O", "highest_filled_eV": -11.33, "imaginary_modes_counted_as_real_per_cm": ["52i"]}}, "mechanism": "binding first: the metal takes a new group, beside its waters or in place of one, and the bond breaks afterwards", "lowest_path_found": [{"point": "the reactants' complex", "molecules": "Zr₂H₁₁O₈F₂⁺ + 2 F⁻", "free_energy_at_25_C_kJ_per_mol": {"ωB97M-V": -69.3, "PBE0-D3(BJ)": -53.7, "r²SCAN-D4": -75.2, "LC-ωPBE-D3(BJ)": -64.4, "ωB97M-V in C-PCM": -111.1}, "energy_without_thermal_terms_by_ωB97M-V_kJ_per_mol": -167.5, "centre": "Zr6", "centre's_charge": 1.79, "centre's_neighbours": [{"atoms": "Zr6–O5", "group": "O(Zr), which leaves", "length_ang": 2.047, "bond_order": 0.71, "charge": -0.83, "hydrogen_bonds_accepted": 0}, {"atoms": "Zr6–O7", "group": "OH", "length_ang": 1.996, "bond_order": 0.88, "charge": -0.85, "hydrogen_bonds_accepted": 0, "angle_from_the_leaving_atom": 97}, {"atoms": "Zr6–F8", "group": "F", "length_ang": 2.0, "bond_order": 0.66, "charge": -0.59, "hydrogen_bonds_accepted": 0, "angle_from_the_leaving_atom": 93}, {"atoms": "Zr6–F9", "group": "F", "length_ang": 2.025, "bond_order": 0.6, "charge": -0.62, "hydrogen_bonds_accepted": 0, "angle_from_the_leaving_atom": 164}, {"atoms": "Zr6–O13", "group": "OH₂", "length_ang": 2.341, "bond_order": 0.29, "charge": -0.76, "hydrogen_bonds_accepted": 0, "angle_from_the_leaving_atom": 85}, {"atoms": "Zr6–O14", "group": "OH₂", "length_ang": 2.254, "bond_order": 0.36, "charge": -0.76, "hydrogen_bonds_accepted": 0, "angle_from_the_leaving_atom": 88}]}, {"point": "saddle 1", "what": "Between the two ends of its descents, Zr6–F11 forms and H21 moves from F11 to O12.", "unstable_mode_per_cm": "68i", "that_mode_mostly_changes": ["Zr6–F11"], "free_energy_at_25_C_kJ_per_mol": {"ωB97M-V": -56.5, "PBE0-D3(BJ)": -36.9, "r²SCAN-D4": -61.2, "LC-ωPBE-D3(BJ)": -51.2, "ωB97M-V in C-PCM": -110.9}, "energy_without_thermal_terms_by_ωB97M-V_kJ_per_mol": -143.2, "centre": "Zr6", "centre's_charge": 1.85, "centre's_neighbours": [{"atoms": "Zr6–O5", "group": "OH(Zr), which leaves", "length_ang": 2.167, "bond_order": 0.46, "charge": -0.83, "hydrogen_bonds_accepted": 0}, {"atoms": "Zr6–O7", "group": "OH", "length_ang": 2.036, "bond_order": 0.72, "charge": -0.86, "hydrogen_bonds_accepted": 1, "angle_from_the_leaving_atom": 91}, {"atoms": "Zr6–F8", "group": "F", "length_ang": 2.009, "bond_order": 0.63, "charge": -0.61, "hydrogen_bonds_accepted": 0, "angle_from_the_leaving_atom": 82}, {"atoms": "Zr6–F9", "group": "F", "length_ang": 2.014, "bond_order": 0.64, "charge": -0.6, "hydrogen_bonds_accepted": 0, "angle_from_the_leaving_atom": 167}, {"atoms": "Zr6–F11", "group": "FH", "length_ang": 3.171, "bond_order": 0.05, "charge": -0.61, "hydrogen_bonds_accepted": 0, "angle_from_the_leaving_atom": 69}, {"atoms": "Zr6–O14", "group": "OH", "length_ang": 1.967, "bond_order": 0.94, "charge": -0.87, "hydrogen_bonds_accepted": 0, "angle_from_the_leaving_atom": 93}], "other_changing_bonds": [{"atoms": "F11–H21", "length_ang": 1.071, "bond_order": 0.48}, {"atoms": "O12–H21", "length_ang": 1.299, "bond_order": 0.34}]}, {"point": "intermediate 1", "what": "an intermediate with the bond whole, and a new group other than water on the metal", "molecules": "Zr₂H₁₁O₈F₃ + F⁻", "free_energy_at_25_C_kJ_per_mol": {"ωB97M-V": -132.7, "PBE0-D3(BJ)": -98.7, "r²SCAN-D4": -127.7, "LC-ωPBE-D3(BJ)": -121.7, "ωB97M-V in C-PCM": -190.5}, "energy_without_thermal_terms_by_ωB97M-V_kJ_per_mol": -229.5, "centre": "Zr6", "centre's_charge": 1.84, "centre's_neighbours": [{"atoms": "Zr6–O5", "group": "OH(Zr), which leaves", "length_ang": 2.145, "bond_order": 0.49, "charge": -0.82, "hydrogen_bonds_accepted": 0}, {"atoms": "Zr6–O7", "group": "OH₂", "length_ang": 2.298, "bond_order": 0.33, "charge": -0.74, "hydrogen_bonds_accepted": 0, "angle_from_the_leaving_atom": 78}, {"atoms": "Zr6–F8", "group": "F", "length_ang": 2.004, "bond_order": 0.66, "charge": -0.59, "hydrogen_bonds_accepted": 0, "angle_from_the_leaving_atom": 162}, {"atoms": "Zr6–F9", "group": "F", "length_ang": 2.05, "bond_order": 0.54, "charge": -0.6, "hydrogen_bonds_accepted": 1, "angle_from_the_leaving_atom": 95}, {"atoms": "Zr6–F11", "group": "F", "length_ang": 2.006, "bond_order": 0.65, "charge": -0.6, "hydrogen_bonds_accepted": 0, "angle_from_the_leaving_atom": 87}, {"atoms": "Zr6–O14", "group": "OH", "length_ang": 2.021, "bond_order": 0.79, "charge": -0.85, "hydrogen_bonds_accepted": 1, "angle_from_the_leaving_atom": 93}]}, {"point": "saddle 2", "what": "Between the two ends of its descents, Zr6–F10 forms, Zr6–O14 breaks and H16 moves from F10 to O3.", "unstable_mode_per_cm": "95i", "that_mode_mostly_changes": ["Zr6–F10", "O3–H16", "F10–H16"], "free_energy_at_25_C_kJ_per_mol": {"ωB97M-V": -96.9, "PBE0-D3(BJ)": -65.6, "r²SCAN-D4": -97.3, "LC-ωPBE-D3(BJ)": -88.7, "ωB97M-V in C-PCM": -164.5}, "energy_without_thermal_terms_by_ωB97M-V_kJ_per_mol": -182.5, "centre": "Zr6", "centre's_charge": 1.86, "centre's_neighbours": [{"atoms": "Zr6–O5", "group": "OH(Zr), which leaves", "length_ang": 2.155, "bond_order": 0.48, "charge": -0.83, "hydrogen_bonds_accepted": 0}, {"atoms": "Zr6–O7", "group": "OH", "length_ang": 2.079, "bond_order": 0.64, "charge": -0.86, "hydrogen_bonds_accepted": 1, "angle_from_the_leaving_atom": 94}, {"atoms": "Zr6–F8", "group": "F", "length_ang": 2.027, "bond_order": 0.61, "charge": -0.62, "hydrogen_bonds_accepted": 0, "angle_from_the_leaving_atom": 79}, {"atoms": "Zr6–F9", "group": "F", "length_ang": 2.008, "bond_order": 0.64, "charge": -0.6, "hydrogen_bonds_accepted": 0, "angle_from_the_leaving_atom": 131}, {"atoms": "Zr6–F10", "group": "F", "length_ang": 3.089, "bond_order": 0.07, "charge": -0.66, "hydrogen_bonds_accepted": 1, "angle_from_the_leaving_atom": 63}, {"atoms": "Zr6–F11", "group": "F", "length_ang": 1.996, "bond_order": 0.67, "charge": -0.59, "hydrogen_bonds_accepted": 0, "angle_from_the_leaving_atom": 138}, {"atoms": "Zr6–O14", "group": "OH₂", "length_ang": 2.28, "bond_order": 0.34, "charge": -0.73, "hydrogen_bonds_accepted": 0, "angle_from_the_leaving_atom": 73}], "other_changing_bonds": [{"atoms": "O3–H16", "length_ang": 1.221, "bond_order": 0.41}, {"atoms": "F10–H16", "length_ang": 1.132, "bond_order": 0.41}]}, {"point": "intermediate 2", "what": "an intermediate with the bond whole, and a new group other than water on the metal", "molecules": "Zr₂H₉O₇F₄⁻ + H₂O", "free_energy_at_25_C_kJ_per_mol": {"ωB97M-V": -159.7, "PBE0-D3(BJ)": -125.2, "r²SCAN-D4": -153.0, "LC-ωPBE-D3(BJ)": -150.3, "ωB97M-V in C-PCM": -223.5}, "energy_without_thermal_terms_by_ωB97M-V_kJ_per_mol": -253.3, "centre": "Zr6", "centre's_charge": 1.85, "centre's_neighbours": [{"atoms": "Zr6–O5", "group": "OH(Zr), which leaves", "length_ang": 2.172, "bond_order": 0.46, "charge": -0.83, "hydrogen_bonds_accepted": 0}, {"atoms": "Zr6–O7", "group": "OH", "length_ang": 2.122, "bond_order": 0.54, "charge": -0.85, "hydrogen_bonds_accepted": 2, "angle_from_the_leaving_atom": 85}, {"atoms": "Zr6–F8", "group": "F", "length_ang": 2.024, "bond_order": 0.62, "charge": -0.62, "hydrogen_bonds_accepted": 0, "angle_from_the_leaving_atom": 95}, {"atoms": "Zr6–F9", "group": "F", "length_ang": 2.041, "bond_order": 0.56, "charge": -0.6, "hydrogen_bonds_accepted": 1, "angle_from_the_leaving_atom": 87}, {"atoms": "Zr6–F10", "group": "F", "length_ang": 2.016, "bond_order": 0.62, "charge": -0.62, "hydrogen_bonds_accepted": 0, "angle_from_the_leaving_atom": 86}, {"atoms": "Zr6–F11", "group": "F", "length_ang": 2.006, "bond_order": 0.65, "charge": -0.6, "hydrogen_bonds_accepted": 0, "angle_from_the_leaving_atom": 173}]}, {"point": "saddle 3", "what": "Between the two ends of its descents, Zr6–O5 breaks.", "unstable_mode_per_cm": "77i", "that_mode_mostly_changes": ["O5–Zr6"], "free_energy_at_25_C_kJ_per_mol": {"ωB97M-V": -113.9, "PBE0-D3(BJ)": -78.9, "r²SCAN-D4": -110.7, "LC-ωPBE-D3(BJ)": -102.1, "ωB97M-V in C-PCM": -182.4}, "energy_without_thermal_terms_by_ωB97M-V_kJ_per_mol": -204.9, "centre": "Zr6", "centre's_charge": 1.86, "centre's_neighbours": [{"atoms": "Zr6–O5", "group": "OH(Zr), which leaves", "length_ang": 2.956, "bond_order": 0.1, "charge": -0.86, "hydrogen_bonds_accepted": 1}, {"atoms": "Zr6–O7", "group": "OH", "length_ang": 2.083, "bond_order": 0.62, "charge": -0.87, "hydrogen_bonds_accepted": 1, "angle_from_the_leaving_atom": 80}, {"atoms": "Zr6–F8", "group": "F", "length_ang": 2.062, "bond_order": 0.52, "charge": -0.59, "hydrogen_bonds_accepted": 1, "angle_from_the_leaving_atom": 69}, {"atoms": "Zr6–F9", "group": "F", "length_ang": 2.002, "bond_order": 0.67, "charge": -0.59, "hydrogen_bonds_accepted": 0, "angle_from_the_leaving_atom": 147}, {"atoms": "Zr6–F10", "group": "F", "length_ang": 2.014, "bond_order": 0.63, "charge": -0.61, "hydrogen_bonds_accepted": 0, "angle_from_the_leaving_atom": 131}, {"atoms": "Zr6–F11", "group": "F", "length_ang": 2.007, "bond_order": 0.63, "charge": -0.6, "hydrogen_bonds_accepted": 0, "angle_from_the_leaving_atom": 74}, {"atoms": "Zr6–O13", "group": "OH₂", "length_ang": 2.343, "bond_order": 0.29, "charge": -0.75, "hydrogen_bonds_accepted": 0, "angle_from_the_leaving_atom": 55}]}, {"point": "the products' complex", "molecules": "ZrH₉O₆⁺ + ZrH₂O₂F₄²⁻", "free_energy_at_25_C_kJ_per_mol": {"ωB97M-V": -147.9, "PBE0-D3(BJ)": -116.0, "r²SCAN-D4": -145.0, "LC-ωPBE-D3(BJ)": -140.2, "ωB97M-V in C-PCM": -216.0}, "energy_without_thermal_terms_by_ωB97M-V_kJ_per_mol": -230.0, "centre": "Zr6", "centre's_charge": 1.83, "centre's_neighbours": [{"atoms": "Zr6–O5", "group": "OH(Zr), which leaves", "length_ang": 6.417, "bond_order": 0, "charge": -0.86, "hydrogen_bonds_accepted": 0}, {"atoms": "Zr6–O7", "group": "OH", "length_ang": 2.109, "bond_order": 0.58, "charge": -0.87, "hydrogen_bonds_accepted": 1}, {"atoms": "Zr6–F8", "group": "F", "length_ang": 2.031, "bond_order": 0.6, "charge": -0.63, "hydrogen_bonds_accepted": 0}, {"atoms": "Zr6–F9", "group": "F", "length_ang": 2.074, "bond_order": 0.5, "charge": -0.6, "hydrogen_bonds_accepted": 1}, {"atoms": "Zr6–F10", "group": "F", "length_ang": 2.016, "bond_order": 0.62, "charge": -0.62, "hydrogen_bonds_accepted": 0}, {"atoms": "Zr6–F11", "group": "F", "length_ang": 2.031, "bond_order": 0.6, "charge": -0.63, "hydrogen_bonds_accepted": 0}, {"atoms": "Zr6–O14", "group": "OH", "length_ang": 2.099, "bond_order": 0.6, "charge": -0.87, "hydrogen_bonds_accepted": 1}]}], "barrier": {"at_25_C_kJ_per_mol": {"ωB97M-V": 45.7, "PBE0-D3(BJ)": 46.3, "r²SCAN-D4": 42.3, "LC-ωPBE-D3(BJ)": 48.2, "ωB97M-V in C-PCM": 43.1}, "range_over_the_methods_kJ_per_mol": 5.9, "that_range_as_percent_of_ωB97M-V's_barrier": 13, "by_ωB97M-V_it_runs": "from intermediate 2 to saddle 3", "its_parts_by_ωB97M-V_kJ_per_mol": {"energy_in_a_vacuum": 48.6, "the_continuum": -0.2, "zero_point_energy": -4.0, "thermal_enthalpy": -1.2, "minus_T_times_entropy": 2.5}, "the_same_rise_by_the_structures'_B3LYP-D4_kJ_per_mol": 52.5}, "rates": [{"celsius": 25, "barrier_by_ωB97M-V_kJ_per_mol": 45.7, "log10_of_the_rate_per_second_with_1_mol_per_L_of_etchant": {"ωB97M-V": 4.8, "PBE0-D3(BJ)": 4.7, "r²SCAN-D4": 5.4, "LC-ωPBE-D3(BJ)": 4.4, "ωB97M-V in C-PCM": 5.2}}, {"celsius": 80, "barrier_by_ωB97M-V_kJ_per_mol": 46.1, "log10_of_the_rate_per_second_with_1_mol_per_L_of_etchant": {"ωB97M-V": 6.0, "PBE0-D3(BJ)": 6.0, "r²SCAN-D4": 6.6, "LC-ωPBE-D3(BJ)": 5.7, "ωB97M-V in C-PCM": 6.4}}], "another_path": {"mechanism": "binding first: the metal takes a new group, beside its waters or in place of one, and the bond breaks afterwards", "points": ["the reactants' complex", {"point": "saddle 4", "what": "Between the two ends of its descents, Zr6–F11 forms and H21 moves from F11 to O12.", "unstable_mode_per_cm": "77i", "that_mode_mostly_changes": ["Zr6–F11"], "free_energy_at_25_C_kJ_per_mol": {"ωB97M-V": -50.9, "PBE0-D3(BJ)": -33.3, "r²SCAN-D4": -55.3, "LC-ωPBE-D3(BJ)": -45.4, "ωB97M-V in C-PCM": -109.7}, "energy_without_thermal_terms_by_ωB97M-V_kJ_per_mol": -133.3, "centre": "Zr6", "centre's_charge": 1.82, "centre's_neighbours": [{"atoms": "Zr6–O5", "group": "O(Zr), which leaves", "length_ang": 1.941, "bond_order": 0.97, "charge": -0.85, "hydrogen_bonds_accepted": 0}, {"atoms": "Zr6–O7", "group": "OH₂", "length_ang": 2.295, "bond_order": 0.31, "charge": -0.73, "hydrogen_bonds_accepted": 1, "angle_from_the_leaving_atom": 84}, {"atoms": "Zr6–F8", "group": "F", "length_ang": 2.004, "bond_order": 0.63, "charge": -0.61, "hydrogen_bonds_accepted": 0, "angle_from_the_leaving_atom": 129}, {"atoms": "Zr6–F9", "group": "F", "length_ang": 1.999, "bond_order": 0.67, "charge": -0.59, "hydrogen_bonds_accepted": 0, "angle_from_the_leaving_atom": 101}, {"atoms": "Zr6–F11", "group": "FH", "length_ang": 3.275, "bond_order": 0.05, "charge": -0.62, "hydrogen_bonds_accepted": 0, "angle_from_the_leaving_atom": 70}, {"atoms": "Zr6–O14", "group": "OH", "length_ang": 1.998, "bond_order": 0.85, "charge": -0.87, "hydrogen_bonds_accepted": 0, "angle_from_the_leaving_atom": 111}], "other_changing_bonds": [{"atoms": "F11–H21", "length_ang": 1.055, "bond_order": 0.49}, {"atoms": "O12–H21", "length_ang": 1.321, "bond_order": 0.32}]}, {"point": "intermediate 3", "what": "an intermediate with the bond whole, and a new group other than water on the metal", "molecules": "Zr₂H₁₁O₈F₃ + F⁻", "free_energy_at_25_C_kJ_per_mol": {"ωB97M-V": -118.3, "PBE0-D3(BJ)": -92.0, "r²SCAN-D4": -119.5, "LC-ωPBE-D3(BJ)": -110.6, "ωB97M-V in C-PCM": -186.6}, "energy_without_thermal_terms_by_ωB97M-V_kJ_per_mol": -215.3, "centre": "Zr6", "centre's_charge": 1.82, "centre's_neighbours": [{"atoms": "Zr6–O5", "group": "O(Zr), which leaves", "length_ang": 1.986, "bond_order": 0.87, "charge": -0.84, "hydrogen_bonds_accepted": 0}, {"atoms": "Zr6–O7", "group": "OH₂", "length_ang": 2.272, "bond_order": 0.34, "charge": -0.73, "hydrogen_bonds_accepted": 0, "angle_from_the_leaving_atom": 84}, {"atoms": "Zr6–F8", "group": "F", "length_ang": 2.034, "bond_order": 0.58, "charge": -0.63, "hydrogen_bonds_accepted": 0, "angle_from_the_leaving_atom": 158}, {"atoms": "Zr6–F9", "group": "F", "length_ang": 1.995, "bond_order": 0.67, "charge": -0.59, "hydrogen_bonds_accepted": 0, "angle_from_the_leaving_atom": 100}, {"atoms": "Zr6–F11", "group": "F", "length_ang": 1.992, "bond_order": 0.68, "charge": -0.58, "hydrogen_bonds_accepted": 0, "angle_from_the_leaving_atom": 100}, {"atoms": "Zr6–O14", "group": "OH₂", "length_ang": 2.269, "bond_order": 0.35, "charge": -0.74, "hydrogen_bonds_accepted": 0, "angle_from_the_leaving_atom": 84}]}, {"point": "saddle 5", "what": "Between the two ends of its descents, Zr6–F11 forms.", "unstable_mode_per_cm": "62i", "that_mode_mostly_changes": ["Zr6–F11"], "free_energy_at_25_C_kJ_per_mol": {"ωB97M-V": -95.6, "PBE0-D3(BJ)": -59.4, "r²SCAN-D4": -93.9, "LC-ωPBE-D3(BJ)": -80.1, "ωB97M-V in C-PCM": -160.1}, "energy_without_thermal_terms_by_ωB97M-V_kJ_per_mol": -197.2, "centre": "Zr6", "centre's_charge": 1.81, "centre's_neighbours": [{"atoms": "Zr6–O5", "group": "O(Zr), which leaves", "length_ang": 1.984, "bond_order": 0.87, "charge": -0.85, "hydrogen_bonds_accepted": 0}, {"atoms": "Zr6–O7", "group": "OH₂", "length_ang": 2.359, "bond_order": 0.29, "charge": -0.76, "hydrogen_bonds_accepted": 0, "angle_from_the_leaving_atom": 86}, {"atoms": "Zr6–F8", "group": "F", "length_ang": 2.001, "bond_order": 0.66, "charge": -0.59, "hydrogen_bonds_accepted": 0, "angle_from_the_leaving_atom": 100}, {"atoms": "Zr6–F9", "group": "F", "length_ang": 1.997, "bond_order": 0.67, "charge": -0.59, "hydrogen_bonds_accepted": 0, "angle_from_the_leaving_atom": 99}, {"atoms": "Zr6–F10", "group": "F", "length_ang": 2.025, "bond_order": 0.59, "charge": -0.62, "hydrogen_bonds_accepted": 0, "angle_from_the_leaving_atom": 156}, {"atoms": "Zr6–F11", "group": "F", "length_ang": 2.695, "bond_order": 0.14, "charge": -0.69, "hydrogen_bonds_accepted": 2, "angle_from_the_leaving_atom": 80}, {"atoms": "Zr6–O13", "group": "OH₂", "length_ang": 2.395, "bond_order": 0.26, "charge": -0.74, "hydrogen_bonds_accepted": 0, "angle_from_the_leaving_atom": 88}]}, {"point": "intermediate 4", "what": "an intermediate with the bond whole, and a new group other than water on the metal", "molecules": "Zr₂H₉O₇F₄⁻ + H₂O", "free_energy_at_25_C_kJ_per_mol": {"ωB97M-V": -154.6, "PBE0-D3(BJ)": -121.2, "r²SCAN-D4": -149.4, "LC-ωPBE-D3(BJ)": -141.7, "ωB97M-V in C-PCM": -225.5}, "energy_without_thermal_terms_by_ωB97M-V_kJ_per_mol": -247.2, "centre": "Zr6", "centre's_charge": 1.8, "centre's_neighbours": [{"atoms": "Zr6–O5", "group": "O(Zr), which leaves", "length_ang": 1.977, "bond_order": 0.88, "charge": -0.87, "hydrogen_bonds_accepted": 0}, {"atoms": "Zr6–O7", "group": "OH₂", "length_ang": 2.273, "bond_order": 0.35, "charge": -0.73, "hydrogen_bonds_accepted": 0, "angle_from_the_leaving_atom": 82}, {"atoms": "Zr6–F8", "group": "F", "length_ang": 2.017, "bond_order": 0.63, "charge": -0.62, "hydrogen_bonds_accepted": 0, "angle_from_the_leaving_atom": 95}, {"atoms": "Zr6–F9", "group": "F", "length_ang": 2.078, "bond_order": 0.49, "charge": -0.62, "hydrogen_bonds_accepted": 1, "angle_from_the_leaving_atom": 92}, {"atoms": "Zr6–F10", "group": "F", "length_ang": 2.053, "bond_order": 0.56, "charge": -0.65, "hydrogen_bonds_accepted": 0, "angle_from_the_leaving_atom": 163}, {"atoms": "Zr6–F11", "group": "F", "length_ang": 2.03, "bond_order": 0.59, "charge": -0.59, "hydrogen_bonds_accepted": 1, "angle_from_the_leaving_atom": 97}]}, {"point": "saddle 6", "what": "Between the two ends of its descents, H18 moves from O3 to O13 and H22 moves from O13 to O5.", "unstable_mode_per_cm": "557i", "that_mode_mostly_changes": ["O13–H18", "O13–H22", "O3–H18", "O5–H22"], "free_energy_at_25_C_kJ_per_mol": {"ωB97M-V": -121.3, "PBE0-D3(BJ)": -96.8, "r²SCAN-D4": -128.5, "LC-ωPBE-D3(BJ)": -117.2, "ωB97M-V in C-PCM": -186.7}, "energy_without_thermal_terms_by_ωB97M-V_kJ_per_mol": -200.6, "centre": "Zr6", "centre's_charge": 1.86, "centre's_neighbours": [{"atoms": "Zr6–O5", "group": "OH(Zr), which leaves", "length_ang": 2.085, "bond_order": 0.6, "charge": -0.86, "hydrogen_bonds_accepted": 0}, {"atoms": "Zr6–O7", "group": "OH₂", "length_ang": 2.256, "bond_order": 0.35, "charge": -0.74, "hydrogen_bonds_accepted": 0, "angle_from_the_leaving_atom": 83}, {"atoms": "Zr6–F8", "group": "F", "length_ang": 2.063, "bond_order": 0.52, "charge": -0.6, "hydrogen_bonds_accepted": 1, "angle_from_the_leaving_atom": 88}, {"atoms": "Zr6–F9", "group": "F", "length_ang": 2.016, "bond_order": 0.63, "charge": -0.61, "hydrogen_bonds_accepted": 0, "angle_from_the_leaving_atom": 164}, {"atoms": "Zr6–F10", "group": "F", "length_ang": 2.005, "bond_order": 0.64, "charge": -0.61, "hydrogen_bonds_accepted": 0, "angle_from_the_leaving_atom": 92}, {"atoms": "Zr6–F11", "group": "F", "length_ang": 1.988, "bond_order": 0.68, "charge": -0.58, "hydrogen_bonds_accepted": 0, "angle_from_the_leaving_atom": 99}], "other_changing_bonds": [{"atoms": "O3–H18", "length_ang": 1.11, "bond_order": 0.53}, {"atoms": "O5–H22", "length_ang": 1.104, "bond_order": 0.53}, {"atoms": "O13–H18", "length_ang": 1.343, "bond_order": 0.32}, {"atoms": "O13–H22", "length_ang": 1.367, "bond_order": 0.3}]}, "intermediate 2", "saddle 3", "the products' complex"], "barrier_at_25_C_kJ_per_mol": {"ωB97M-V": 45.7, "PBE0-D3(BJ)": 46.3, "r²SCAN-D4": 42.3, "LC-ωPBE-D3(BJ)": 48.2, "ωB97M-V in C-PCM": 43.1}}, "net_reaction": {"about": "That bond's reaction with the neutral reagent, between separate molecules in the continuum with no explicit water, each at 1 mol/L but for water, which is pure. Against eight measured equilibria, ωB97M-V's net reactions are 28 kJ/mol (109%) too favourable for the four in which HF replaces a borate's OH, and 6 (47%) off on average for the rest. Against the NBS tables (Wagman et al., J. Phys. Chem. Ref. Data 11, Suppl. 2, 1982), ωB97M-V in SMD hydrates a lone HF 14 kJ/mol (43%) too weakly, and a water 4 kJ/mol (16%) too strongly, which by itself makes the side with HF too high.", "smiles": "F + [OH][Zr]([OH])([OH])[O][Zr]([OH])([F])[F] >> [OH][Zr]([F])([F])[F] + [OH][Zr]([OH])([OH])[OH]", "free_energy_at_25_C_kJ_per_mol": {"ωB97M-V": -43.6, "PBE0-D3(BJ)": -38.9, "r²SCAN-D4": -42.2, "LC-ωPBE-D3(BJ)": -46.6, "CCSD(T)": -33.0, "ωB97M-V in C-PCM": -42.5}, "energy_without_thermal_terms_by_ωB97M-V_kJ_per_mol": -17.0}, "other_saddles_or_held_points": {"about": "These are the structures' own B3LYP-D4 energies, with no thermal terms, above the reactants' complex. None is on the paths above.", "list": [{"between": ["intermediate 2", "an intermediate with the bond whole, and a new group other than water on the metal"], "is_a_saddle": true, "energy_kJ_per_mol": -8.9, "changing_bonds_ang": ["O–H 1.42", "O–H 1.26", "O–H 1.07", "O–H 1.17"]}, {"between": ["the products' complex", "an intermediate with the bond whole, and a new group other than water on the metal"], "is_a_saddle": true, "energy_kJ_per_mol": 3.6, "changing_bonds_ang": ["O–Zr 3.14"]}, {"between": ["intermediate 3", "intermediate 1"], "is_a_saddle": true, "energy_kJ_per_mol": 18.4, "changing_bonds_ang": ["O–H 2.11", "F–H 0.95"]}, {"between": ["intermediate 3", "intermediate 2"], "is_a_saddle": true, "energy_kJ_per_mol": 21.0, "changing_bonds_ang": ["O–H 1.05", "Zr–F 3.12", "F–H 1.38"]}]}, "starts_in_the_search": 9838, "series": ["M(OH)F₂–OM(OH)₃, in which what changes is the element M", "Zr(OH)F₂–OZr(OH)₃ with each etchant"], "structures_ang": {"the separate cluster": ["O 0.223 2.885 -0.393", "Zr -0.241 1.010 -0.826", "O 1.394 -0.092 -1.196", "O -1.429 1.074 -2.418", "O -1.069 0.024 0.686", "Zr -0.503 -1.478 1.780", "O 1.194 -1.950 0.912", "F -1.767 -2.981 1.608", "F -0.160 -0.904 3.635", "H 0.489 3.248 0.464", "H 2.247 0.237 -1.514", "H -1.834 0.324 -2.876", "H 1.455 -1.398 0.137"], "the reactants' complex": ["O -1.154 2.172 -2.788", "Zr -0.254 1.233 -1.278", "O 0.369 -0.415 -2.667", "O -0.118 2.707 0.134", "O -1.430 0.124 -0.253", "Zr -1.351 -0.809 1.567", "O -2.313 -2.475 1.031", "F -2.860 0.267 2.319", "F -0.800 -1.445 3.409", "F 0.870 -2.449 -1.444", "F 2.390 0.152 1.399", "O 1.926 0.997 -0.879", "O 0.043 0.963 2.195", "O 0.619 -1.708 0.944", "H -2.096 2.121 -3.007", "H 0.590 -1.323 -2.178", "H 0.536 3.420 0.142", "H -0.247 -0.614 -3.389", "H -2.352 -3.345 1.452", "H 2.168 0.668 0.072", "H 2.430 0.452 -1.504", "H -0.069 1.730 1.570", "H 0.997 0.709 2.056", "H 0.712 -2.026 -0.018", "H 1.395 -1.108 1.117"], "saddle 1": ["O -0.971 2.557 -1.573", "Zr 0.344 1.177 -1.043", "O -0.655 -0.178 -2.565", "O 1.881 1.723 -2.192", "O -1.026 0.303 0.417", "Zr -0.942 -1.257 1.918", "O 1.093 -1.226 1.873", "F -2.445 -0.185 2.712", "F -1.019 -2.366 3.597", "F -0.325 -2.494 -1.730", "F 0.548 1.367 2.893", "O 1.194 1.984 0.699", "O 1.374 -0.826 -0.730", "O -1.479 -2.663 0.652", "H -1.909 2.616 -1.794", "H -0.634 -1.169 -2.309", "H -1.097 -2.652 -0.267", "H -1.565 0.046 -2.813", "H 1.529 -0.512 2.367", "H 2.052 2.431 0.675", "H 0.846 1.666 1.909", "H 0.833 -1.586 -1.097", "H 1.426 -1.007 0.254", "H -1.852 0.810 0.454", "H 2.798 1.440 -2.308"], "intermediate 1": ["O -2.278 -1.019 0.662", "Zr -1.682 0.392 -0.619", "O -0.259 1.729 -1.879", "O -2.616 2.036 0.073", "O 0.056 0.705 0.693", "Zr 1.176 -0.704 1.861", "O 2.713 -0.045 0.285", "F 2.706 -1.729 2.652", "F 0.830 -2.285 0.601", "F 1.845 0.330 -2.060", "F 1.669 0.823 3.064", "O -2.860 0.101 -2.204", "O -0.226 -1.184 -1.559", "O -0.451 -1.311 2.895", "H -1.790 -1.204 1.491", "H 0.639 1.285 -2.019", "H -2.464 2.469 0.925", "H -0.586 1.989 -2.753", "H 2.396 0.116 -0.669", "H 0.523 1.533 0.502", "H -2.786 -0.202 -3.117", "H 0.099 -1.762 -0.830", "H 0.601 -0.722 -1.870", "H -0.813 -0.822 3.649", "H 3.557 -0.519 0.229"], "saddle 2": ["O 1.817 2.724 0.577", "Zr 1.449 0.964 -0.326", "O 0.027 1.643 -1.830", "O 2.978 1.041 -1.591", "O -0.472 0.823 0.731", "Zr -1.958 -0.687 1.130", "O -1.195 -2.024 -0.268", "F -2.913 0.972 1.797", "F -3.693 -1.089 0.204", "F -2.147 0.779 -1.583", "F -2.615 -1.747 2.688", "O 2.100 -0.327 1.172", "O 0.957 -1.087 -1.310", "O -0.063 -1.283 2.250", "H 1.392 3.074 1.372", "H -1.105 1.196 -1.728", "H 3.339 0.754 -2.438", "H 0.302 1.641 -2.758", "H -1.779 -2.305 -0.987", "H 2.711 -1.041 0.942", "H 0.043 -2.201 2.541", "H 0.114 -1.508 -0.921", "H 0.802 -1.024 -2.265", "H 0.824 -0.971 1.863", "H -0.915 1.685 0.736"], "intermediate 2": ["O 0.455 1.750 0.405", "Zr -0.643 0.950 -1.491", "O 1.149 1.036 -2.387", "O -1.349 2.802 -1.742", "O -0.118 -0.996 -0.637", "Zr 1.633 -1.801 0.363", "O 1.255 -0.289 1.804", "F 1.983 -3.217 -1.039", "F 2.751 -0.525 -0.772", "F 0.362 -3.082 1.263", "F 3.204 -2.395 1.462", "O -1.768 0.088 -2.927", "O -1.357 -0.238 2.457", "O -2.238 0.669 0.141", "H 1.199 2.339 0.206", "H 1.877 0.550 -1.951", "H -1.773 3.507 -1.238", "H 0.823 1.021 1.001", "H 1.862 -0.113 2.537", "H -1.640 -0.811 -3.261", "H -0.901 -1.544 -0.470", "H -1.941 0.313 1.035", "H -1.653 -1.145 2.630", "H -2.796 1.441 0.321", "H -0.376 -0.310 2.291"], "saddle 3": ["O -2.071 -0.445 0.935", "Zr -1.560 -0.079 -1.324", "O -0.981 0.199 -3.235", "O -3.000 1.335 -1.283", "O -0.075 1.099 -0.395", "Zr 1.842 0.697 1.819", "O 1.735 -1.248 1.080", "F -0.085 0.289 2.431", "F 2.149 0.676 3.798", "F 3.852 0.576 1.825", "F 1.451 2.665 1.755", "O 0.091 -1.595 -0.870", "O 2.438 1.226 -0.383", "O -2.678 -1.741 -1.626", "H -2.353 -1.338 1.186", "H -0.352 0.861 -3.552", "H -3.563 1.554 -0.528", "H -1.329 -0.195 1.548", "H 2.565 -1.631 0.758", "H -0.155 -2.531 -0.893", "H 0.734 -1.472 -0.088", "H 1.485 1.196 -0.712", "H 2.920 0.521 -0.842", "H -0.375 1.996 -0.186", "H -2.684 -2.616 -1.218"], "the products' complex": ["O 0.402 2.892 2.132", "Zr 1.288 1.462 1.037", "O 0.017 -0.263 1.687", "O 2.573 2.629 0.027", "O 2.565 0.770 2.420", "Zr -1.731 -1.860 -1.556", "O -1.948 -1.224 0.443", "F -3.737 -1.598 -1.736", "F -1.326 0.104 -2.089", "F -1.947 -3.814 -1.112", "F -1.638 -2.298 -3.537", "O -0.525 1.797 -0.306", "O 1.724 0.006 -0.613", "O 0.333 -2.023 -1.208", "H -0.332 3.476 1.896", "H -0.805 -0.653 1.177", "H 3.169 2.394 -0.696", "H 0.435 -0.995 2.164", "H -2.793 -0.917 0.800", "H -0.827 1.144 -0.996", "H -1.323 2.188 0.082", "H 2.138 0.324 -1.429", "H 1.160 -0.829 -0.852", "H 0.731 -2.827 -0.846", "H 2.397 0.116 3.113"], "saddle 4": ["O -1.403 2.042 -2.299", "Zr 0.015 1.296 -1.086", "O 0.216 -0.602 -2.313", "O 1.607 2.036 -2.098", "O -1.071 0.148 0.176", "Zr -1.357 -0.933 1.764", "O 0.577 -1.969 1.091", "F -0.350 -0.936 3.496", "F -2.936 -0.006 2.567", "F 0.415 -2.804 -1.186", "F -0.369 2.069 2.622", "O 0.008 2.800 0.394", "O 1.771 0.314 0.168", "O -2.334 -2.622 1.333", "H -2.356 1.891 -2.222", "H 0.839 -0.584 -3.055", "H 2.563 1.902 -2.080", "H 0.300 -1.523 -1.868", "H 0.998 -2.611 1.684", "H 0.603 3.561 0.337", "H -0.190 2.419 1.643", "H 1.512 -0.544 0.582", "H 2.609 0.158 -0.292", "H -2.189 -3.110 0.509", "H 0.523 -2.393 0.133"], "intermediate 3": ["O 0.173 0.787 1.998", "Zr -0.857 0.407 0.243", "O -1.997 0.392 -1.784", "O -2.722 0.248 1.001", "O -0.299 -1.494 0.099", "Zr 1.351 -2.591 0.254", "O 1.801 -1.229 2.017", "F 3.323 -3.004 0.524", "F 0.718 -3.982 1.536", "F -3.119 2.609 -1.777", "F 1.134 -3.765 -1.340", "O 0.745 1.059 -0.934", "O -1.469 2.690 0.106", "O 2.245 -0.997 -1.090", "H -0.279 0.964 2.836", "H -1.415 0.330 -2.558", "H -3.520 0.784 0.903", "H -2.515 1.274 -1.885", "H 1.224 -0.398 2.110", "H 1.723 -0.113 -1.102", "H 0.752 1.754 -1.605", "H -0.735 3.275 -0.135", "H -2.161 2.785 -0.638", "H 3.189 -0.789 -1.037", "H 2.711 -0.997 2.257"], "saddle 5": ["O 0.893 1.580 -1.231", "Zr 1.401 0.395 0.403", "O 3.353 0.153 -0.925", "O 0.704 -1.342 -1.021", "O -0.457 0.362 1.118", "Zr -2.384 0.638 0.734", "O -1.702 1.249 -1.439", "F -3.105 0.735 2.599", "F -2.453 2.632 0.819", "F -4.141 0.335 -0.228", "F -1.822 -1.329 -1.020", "O 2.314 -1.108 1.419", "O -2.731 -1.665 1.291", "O 2.191 1.912 1.497", "H 1.343 1.610 -2.085", "H 3.874 -0.659 -0.819", "H -0.308 -1.389 -1.045", "H -1.747 0.368 -1.861", "H -0.711 1.455 -1.422", "H 2.925 -1.804 1.143", "H 3.308 0.318 -1.881", "H -2.165 -2.005 2.002", "H -2.354 -2.003 0.440", "H 1.008 -2.221 -0.750", "H 2.767 1.783 2.264"], "intermediate 4": ["O 2.253 0.629 1.146", "Zr 0.198 0.673 1.405", "O 0.074 -0.084 3.298", "O -0.044 2.625 1.876", "O -0.090 0.794 -0.577", "Zr 0.503 0.117 -2.337", "O 2.557 0.433 -1.417", "F 0.486 1.923 -3.234", "F 0.586 -1.836 -1.631", "F 1.657 -0.562 -3.892", "F -1.343 -0.327 -3.056", "O -2.087 0.285 1.342", "O -3.102 -0.628 -0.965", "O 0.188 -1.647 0.935", "H 2.865 0.190 1.754", "H -0.232 -0.924 3.664", "H -0.142 2.969 2.775", "H 3.330 -0.080 -1.700", "H 2.559 0.479 -0.400", "H -2.469 -0.045 0.480", "H -2.470 -0.261 2.045", "H -3.927 -0.181 -1.206", "H -2.506 -0.499 -1.736", "H 0.788 -2.204 1.453", "H 0.371 -1.839 -0.021"], "saddle 6": ["O -2.038 -0.479 1.165", "Zr -0.443 0.851 1.125", "O 1.239 2.256 0.615", "O -1.385 2.474 1.828", "O 0.738 -0.368 -0.176", "Zr 0.406 -1.839 -1.617", "O -1.214 -2.486 -0.187", "F -0.971 -0.582 -2.500", "F -0.374 -3.350 -2.699", "F 1.697 -3.094 -0.734", "F 1.769 -1.264 -2.945", "O -1.284 1.506 -0.952", "O 2.941 0.724 -0.202", "O 0.403 0.187 2.816", "H -2.903 -0.208 0.824", "H 1.505 2.904 1.283", "H -1.479 3.395 1.554", "H 2.122 1.669 0.288", "H -1.938 -3.044 -0.510", "H -2.183 1.870 -0.977", "H -1.251 0.775 -1.621", "H 1.774 0.013 -0.207", "H 3.486 0.392 0.527", "H -1.620 -1.736 0.382", "H 1.002 -0.565 2.922"]}, "run_times": ["search by a learned potential (OrbMol-v2) plus a model of solvation (25 atoms): 584 s on 32 vCPUs (AMD EPYC).", "convergence of saddles, with the descents to their ends, by B3LYP-D4 in C-PCM water, in PySCF, 13 runs (25 atoms): 472 to 1,383 s each on 16 vCPUs (AMD EPYC, Intel Xeon).", "relaxation of the lowest candidates by B3LYP-D4 in C-PCM water, in PySCF, 6 runs (25 atoms): 634 to 907 s each on 16 vCPUs (AMD EPYC).", "search by a learned potential (OrbMol-v2) plus a model of solvation, 5 runs (12 to 25 atoms): 117 to 2,199 s each on 16 vCPUs (AMD EPYC).", "vibrations by B3LYP-D4 in C-PCM water, in PySCF, 12 runs (25 atoms): 538 to 986 s each on 32 vCPUs (AMD EPYC, Intel Xeon).", "def2-TZVPD single points in PySCF, in four functionals in SMD water, and in ωB97M-V also in C-PCM and a vacuum, 18 runs (25 atoms): 715 to 1,078 s each on 8 vCPUs (AMD EPYC, Intel Xeon).", "relaxation of the lowest candidates by B3LYP-D4 in C-PCM water, in PySCF (13 atoms): 307 s on 8 vCPUs (AMD EPYC).", "vibrations by B3LYP-D4 in C-PCM water, in PySCF (13 atoms): 209 s on 16 vCPUs (AMD EPYC).", "relaxation of the lowest candidates by B3LYP-D4 in C-PCM water, in PySCF, 7 runs (2 to 12 atoms): 12 to 136 s each on 4 vCPUs (AMD EPYC, Intel Xeon).", "vibrations by B3LYP-D4 in C-PCM water, in PySCF, 6 runs (2 to 12 atoms): 7 to 189 s each on 4 vCPUs (AMD EPYC, Intel Xeon).", "def2-TZVPD single points in PySCF, in four functionals in SMD water, and in ωB97M-V also in C-PCM and a vacuum, 6 runs (2 to 13 atoms): 11 to 458 s each on 4 vCPUs (AMD EPYC, Intel Xeon).", "search by a learned potential (OrbMol-v2) plus a model of solvation, 3 runs (2 to 9 atoms): 11 to 228 s each on 4 vCPUs (AMD EPYC)."]}